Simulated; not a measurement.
{"formula": "NH4TiOF3", "space_group": "Pma2", "property": "lattice thermal conductivity", "of": {"temperature_K": 300}, "method": {"name": "harmonic phonons by finite displacements in r²SCAN+rVV10", "program": "Our DFT code for the forces and phonopy 4.13 for the interpolation, with our own scripts for the force constants and sums", "known_error": "In our tests of r²SCAN, 11 of 136 crystals with a measured structure had an imaginary mode, and in 7 crystals whose lowest mode was at 20i to 73i cm⁻¹, VASP's lay within 9 cm⁻¹ of it."}, "notes": ["The remaining notes are on the crystal's structure and ground state.", "In a wide-gap oxide of Ti, V, Nb, Ta, Mo or W, the gap in r²SCAN+rVV10 is typically 0 to 15% below the measured edge of absorption, by our tests."], "structure": {"cell": {"a": 7.245, "b": 6.237, "c": 3.904}, "sites": [["N", "2c", 0.25, 0.4238, 0], ["H", "2c", 0.25, 0.291, 0.1622], ["H", "2c", 0.25, 0.5604, 0.1455], ["H", "4d", 0.1369, 0.4195, 0.8425], ["Ti", "2a", 0, 0, 0.4992], ["O", "2c", 0.25, 0.07, 0.4602], ["F", "2a", 0, 0, 0.9923], ["F", "4d", 0.0534, 0.705, 0.52]], "relaxed_in": "r²SCAN+rVV10", "starting_structure": "a calculated one from the Open Quantum Materials Database"}, "values": {"conductivity_W_per_m_K": null}, "ground_state": {"method": "r²SCAN+rVV10", "program": "our DFT code", "energy_above_hull_meV_per_atom": 44, "magnetic_order": "none"}, "notes_on_the_results": {"notes": ["No conductivity was calculated, since the Boltzmann equation needs every phonon to be real.", "There are imaginary modes at 8 of the 8 wavevectors that were calculated. The lowest calculated mode is 213i cm⁻¹ at Γ. It has 57% of its kinetic energy on Ti, 24% on F and 15% on O, and moves the atoms mostly along a. So the crystal would distort at 0 K, unless zero-point motion prevents it. Heat can make such a structure stable, which harmonic phonons can't show."]}, "run_times": {"this_property": ["Our DFT code, r²SCAN+rVV10 single point (20 atoms, 96 k-points): 20 s on 4 vCPUs (AMD EPYC).", "Our DFT code, r²SCAN+rVV10 single point, 150 runs: from 6 s (20 atoms, 96 k-points) to 17 s (40 atoms, 48 k-points) on 16 vCPUs, summing to 30 min.", "Our DFT code, r²SCAN DFPT permittivity and Born charges with their ground state (20 atoms, 54 k-points, further k-points of its own for the field's response): 26 s on 16 vCPUs (AMD EPYC).", "phonopy, phonon spectrum and thermal properties from given force constants (20 atoms): 5 s on 4 vCPUs (AMD EPYC).", "phonopy, phonon density of states from given force constants (20 atoms): 3 s on 4 vCPUs (AMD EPYC).", "Together these used 8.1 vCPU-hours."]}}